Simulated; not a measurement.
{"formula": "FePd12Cu6", "space_group": "R-3", "property": "magnetic ground state among collinear orders", "method": {"name": "r²SCAN", "program": "dft", "known_error": "On metals of V to Ni other than oxides and halides in our tests, it told rightly whether a magnet has a net moment or is an antiferromagnet in 82 of 96, made strong magnets' net moments 14% too large on average, and gave moments to 13 of 22 that have no magnetic order. Its competing phases and elements may have used any of our builds. Put on one zero, their energies agreed within 0.13 meV per atom in nine of ten, but about one magnetic run in fifty ended in another state."}, "notes": ["The moments are spins alone, and a site's is that within a sphere whose radius is about 0.4 of its atom's shortest bond.", "A label such as Pd1 counts that element's sites, in the structure's order.", "Moments that are too large can reverse the polarisation's sign, as they do in iron.", "r²SCAN puts the magnetic metals Cr, Fe and Co too low in energy beside many of their compounds, so one that has been made can seem unstable, most of all where that element is among its competing phases.", "In our tests r²SCAN made most magnetic metals' net moments too large, a few by over half. A weak moment can be several times too large, and even a large one may not be real."], "caution": "Some of these results are doubtful; see the notes after them.", "structure": {"cell": {"a": 11.725, "c": 6.622}, "sites": [["Fe", "3a", 0, 0, 0], ["Pd", "18f", 0.0148, 0.141, 0.6669], ["Pd", "18f", 0.0683, 0.561, 0.6706], ["Cu", "18f", 0.0348, 0.2811, 0.3307]], "relaxed_in": "r²SCAN", "starting_structure": "a calculated one from the Alexandria database"}, "values": {"magnetic_order": "ferromagnetic", "kind_of_order_is_decided_in_this_method": true, "net_moment_μB_per_formula_unit": 5.41, "magnetisation_T": 0.24, "site_moments_μB": {"Fe": 3.59, "Pd1": 0.16, "Pd2": 0.15}, "spin_polarisation_at_fermi_level_percent": -39, "list_of_orders": [{"order": "parallel spins", "energy_meV_per_magnetic_atom": 0}, {"order": "spins opposed in half of the Fe–Fe pairs at 6.62 Å and 1/6 at 7.12 Å", "energy_meV_per_magnetic_atom": 12.7}, {"order": "spins opposed in none of the Fe–Fe pairs at 6.62 Å and 2/3 at 7.12 Å", "energy_meV_per_magnetic_atom": 15.0}, {"order": "spins opposed in all of the Fe–Fe pairs at 6.62 Å and 1/3 at 7.12 Å", "energy_meV_per_magnetic_atom": 30}]}, "ground_state": {"method": "r²SCAN", "program": "dft", "energy_above_hull_meV_per_atom": 31}, "notes_on_the_results": {"notes": ["By their coarse meshes of k-points, the list's energies can be several meV off.", "The polarisation is averaged over about 0.1 eV, and is negative since it favours the minority spin.", "This is the lowest state found from six collinear starts. The list's distances and energies, per Fe, are from rougher runs with fewer k-points, on the structure relaxed from parallel spins. With the full k-points, and relaxed only where that promised a gain, the best other state of short period (spins opposed in none of the pairs at 6.62 Å and 2/3 at 7.12 Å) lies 15.3 meV per Fe higher. An order that turns over less often, as with two layers up and two down, or unevenly, as with one spin in four, lies closer to parallel spins, at +13.7 meV per Fe with the full k-points, but isn't counted as the best other state. The list leaves out further states, from +37 up."]}}